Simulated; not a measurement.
{"formula": "Sc4RuSb", "space_group": "P2_1/m", "property": "electric field gradients and quadrupole couplings", "method": {"name": "r²SCAN", "program": "dft", "known_error": "In our tests on 74 crystals, none a known magnet or with a U, 83 quadrupole couplings lay typically 10% from the measured ones, but small ones can be far off, and in four salts with nearly degenerate d orbitals Fe's Mössbauer splittings were mostly 1.6 to 3 times too large."}, "notes": ["The gradients are for atoms at rest. Vzz is the tensor's principal value of largest size. A coupling is the size of eQVzz/h, for the isotope's tabulated quadrupole moment Q (Stone, IAEA, INDC(NDS)-0833, 2021). A site's number counts its element's sites in the structure's order.", "Spin–orbit coupling is left out, which can move the gradients at and beside Sb. In our tests it moved some heavy elements' by next to nothing, and Bi's in Bi₂Se₃ by over half.", "The gradients are those of the magnetic state, whose order, uneven filling of the orbitals or slight distortion can give a site a gradient or an asymmetry that the structure's symmetry forbids. Where it makes a site's atoms differ, the largest is given. An NQR line leaves out the hyperfine field of that order, which would split it.", "The remaining notes are on the crystal's structure and ground state.", "r²SCAN can give a metal moments that are too large, or that the real one lacks, and can choose the wrong order."], "caution": "Some of these results are doubtful; see the notes after them.", "structure": {"cell": {"a": 5.248, "b": 6.109, "c": 8.055, "beta": 99.63}, "sites": [["Sc", "2e", 0.1373, 0.25, 0.0571], ["Sc", "2e", 0.7815, 0.25, 0.6561], ["Sc", "4f", 0.3193, 0.509, 0.752], ["Ru", "2e", 0.6282, 0.25, 0.9621], ["Sb", "2e", 0.2258, 0.25, 0.4261]], "relaxed_in": "r²SCAN", "starting_structure": "a calculated one from the Alexandria database"}, "values": {"sites": {"Sc1": {"Vzz_1e21_V_per_m2": -2.52, "asymmetry": 0.11, "isotope": "45Sc", "quadrupole_coupling_size_MHz": 13.4, "highest_NQR_line_MHz": 2.87}, "Sc2": {"Vzz_1e21_V_per_m2": -2.59, "asymmetry": 0.45, "isotope": "45Sc", "quadrupole_coupling_size_MHz": 13.8, "highest_NQR_line_MHz": 2.89}, "Sc3": {"Vzz_1e21_V_per_m2": 2.37, "asymmetry": 0.78, "isotope": "45Sc", "quadrupole_coupling_size_MHz": 12.6, "highest_NQR_line_MHz": 2.53}, "Ru": {"Vzz_1e21_V_per_m2": -4.86, "asymmetry": 0.74, "isotope": "101Ru", "quadrupole_coupling_size_MHz": 54.1, "highest_NQR_line_MHz": 14.9}, "Sb": {"Vzz_1e21_V_per_m2": 12.8, "asymmetry": 0.42, "Vzz_axis": "along a", "isotope": "121Sb", "quadrupole_coupling_size_MHz": 168, "highest_NQR_line_MHz": 48.8}}}, "ground_state": {"method": "r²SCAN", "program": "dft", "energy_above_hull_meV_per_atom": 68, "magnetic_order": "antiferromagnetic"}, "notes_on_the_results": {"notes": ["By Löwdin's projections, Sb's p orbital along the axis of Vzz holds 1.33 electrons, and the two across it 1.39 each on average. These counts move charge from anions to cations, so they compare only between sites with like neighbours, and to about 0.03 electron. In our tests an imbalance of under 0.2 electron followed the gradient poorly.", "At Sc1, Sc2, Sc3 and Ru, a coarser mesh of k-points may change the gradient by up to a quarter, or by 0.04 × 10²¹ V/m² where it is small."]}, "run_times": {"this_property": ["r²SCAN single point with electric field gradients, 2 runs (24 atoms, spin-polarised): 2.1 min (168 k-points) and 3.0 min (384 k-points) on 16 vCPUs (AMD EPYC).", "r²SCAN single point (24 atoms, 180 k-points, spin-polarised): 2.9 min on 16 vCPUs (AMD EPYC).", "Together these used 2.1 vCPU-hours."]}}